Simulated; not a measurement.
{"material": "amorphous Hf₀.₈B₀.₂O₁.₉ on GaN", "family": "amorphous insulators on GaN and silicon carbide", "design": {"channel": "GaN", "host": "Hf", "guest": "B", "share": 0.2, "nitrogen": 0}, "what": "one periodic stack of amorphous Hf₀.₈B₀.₂O₁.₉ and GaN(0001), with two interfaces", "formula": "Ga120Hf32B8H18N120O85", "method": "Quenched from the melt with the learned potential PET-MAD, and partly relaxed in r²SCAN with the channel's inner planes held. The barriers use this stack's line-up, HSE06 edges for the channel, and dielectric-dependent PBE0 edges for the vibrating glass. The channel is two mirrored halves, whose backs are capped with hydrogen and face each other across a gap.", "check_against_measurements": {"summary": "Barriers for holes were compared with 18 photoemission values from three groups, mostly of simple oxides on GaN. A change of insulator within one group's values was 0.63 eV off, against 1.03 eV for predicting no change, but among the metal oxides alone it was hardly better than predicting no change. Barriers for electrons failed the same check (1.6 eV off, no better than no change), and oxynitrides, the interface's own dipole and the other properties are unchecked.", "properties": {"barrier for holes": {"bar": "missed, with an error in a change of 0.63 eV, where 0.5 was allowed and predicting no change gives 1.03", "least_change_taken_as_resolved": "0.65 eV"}}, "failed": {"barrier for electrons": "an error in a change of 1.63 eV, against a bar of 0.50 and 1.60 for predicting no change"}}, "known_limit": "Against 12 measured cases on GaN and SiC, ten of this method's conduction edges were within about 0.8 eV, as often high as low. MgO's was about 3 eV too low, and that of an oxide of Al and Ti 1.5 eV too high. So a change in the barrier for electrons between insulators was no better than predicting none.", "caveats": ["By our own rule, a cell is partly crystallised if its cations' strongest Bragg peak is over half a perfect crystal's. Glassy ones have 0.15 to 0.4 of it, and some lie between.", "The hybrid's gaps of these glasses can miss those of real films by about 2 eV either way. Silica's is 9.9 eV against a measured 8.9 (Afanas'ev and Stesmans, 2000), and MgO's barriers on GaN are 2.3 eV for holes and 0.1 for electrons, against a measured 1.2 and 2.8 (Supardan and colleagues, 2019)."], "against_photoemission": "This very pair wasn't compared. In the check's HfO₂ on GaN, the barrier for holes is 0.31 eV above the median of 2 series of measurements (whose values span 1.3 eV). This design may miss by another amount.", "quench_ps": 13.8, "partly_crystallised": false, "strongest_bragg_peak_of_the_cations": 0.182, "barriers_ev": {"electrons": 2.156, "holes": 1.012}, "r2scan_gap_at_one_k_point_ev": 2.35, "largest_force_left_ev_angstrom": 0.07, "structure_from_learned_potential": {"lattice_angstrom": [[9.567, 5.524, 0.0], [-9.567, 5.524, 0.0], [0.0, 0.0, 47.413]], "sites_fractional": [["Ga", 0.9989, 0.4958, 0.5917], ["Ga", 0.1626, 0.8324, 0.5915], ["Ga", 0.0015, 0.0005, 0.5939], ["Ga", 0.1637, 0.3298, 0.5907], ["Ga", 0.3313, 0.6659, 0.5899], ["Ga", 0.3307, 0.1646, 0.5906], ["Ga", 0.4993, 0.4988, 0.5888], ["Ga", 0.6639, 0.8306, 0.5931], ["Ga", 0.4956, 0.9921, 0.5895], ["Ga", 0.6644, 0.3301, 0.5916], ["Ga", 0.8308, 0.6675, 0.591], ["Ga", 0.8306, 0.1628, 0.5918], ["N", 0.1632, 0.6655, 0.578], ["N", 0.3296, 0.9965, 0.5777], ["N", 0.1644, 0.1646, 0.578], ["N", 0.3297, 0.4974, 0.5776], ["N", 0.4992, 0.8289, 0.5772], ["N", 0.4982, 0.331, 0.5775], ["N", 0.6654, 0.6669, 0.5773], ["N", 0.8329, 0.996, 0.5795], ["N", 0.664, 0.1621, 0.5779], ["N", 0.8325, 0.4991, 0.5793], ["N", 0.9978, 0.8337, 0.5782], ["N", 0.9978, 0.3304, 0.5777], ["Ga", 0.166, 0.6666, 0.5369], ["Ga", 0.3326, 0.9993, 0.5367], ["Ga", 0.1658, 0.1659, 0.537], ["Ga", 0.3325, 0.4995, 0.5365], ["Ga", 0.5006, 0.8327, 0.5365], ["Ga", 0.4999, 0.3327, 0.5366], ["Ga", 0.667, 0.6677, 0.5366], ["Ga", 0.8336, 0.9992, 0.5378], ["Ga", 0.6669, 0.1662, 0.5369], ["Ga", 0.8334, 0.5, 0.5374], ["Ga", 0.9999, 0.8341, 0.5372], ["Ga", 0.9997, 0.3329, 0.5368], ["N", 0.0, 0.5, 0.5235], ["N", 0.1667, 0.8333, 0.5235], ["N", 0.0, 0.0, 0.5235], ["N", 0.1667, 0.3333, 0.5235], ["N", 0.3333, 0.6667, 0.5235], ["N", 0.3333, 0.1667, 0.5235], ["N", 0.5, 0.5, 0.5235], ["N", 0.6667, 0.8333, 0.5235], ["N", 0.5, 0.0, 0.5235], ["N", 0.6667, 0.3333, 0.5235], ["N", 0.8333, 0.6667, 0.5235], ["N", 0.8333, 0.1667, 0.5235], ["Ga", 0.0, 0.5, 0.4822], ["Ga", 0.1667, 0.8333, 0.4822], ["Ga", 0.0, 0.0, 0.4822], ["Ga", 0.1667, 0.3333, 0.4822], ["Ga", 0.3333, 0.6667, 0.4822], ["Ga", 0.3333, 0.1667, 0.4822], ["Ga", 0.5, 0.5, 0.4822], ["Ga", 0.6667, 0.8333, 0.4822], ["Ga", 0.5, 0.0, 0.4822], ["Ga", 0.6667, 0.3333, 0.4822], ["Ga", 0.8333, 0.6667, 0.4822], ["Ga", 0.8333, 0.1667, 0.4822], ["N", 0.1667, 0.6667, 0.4687], ["N", 0.3333, 1.0, 0.4687], ["N", 0.1667, 0.1667, 0.4687], ["N", 0.3333, 0.5, 0.4687], ["N", 0.5, 0.8333, 0.4687], ["N", 0.5, 0.3333, 0.4687], ["N", 0.6667, 0.6667, 0.4687], ["N", 0.8333, 1.0, 0.4687], ["N", 0.6667, 0.1667, 0.4687], ["N", 0.8333, 0.5, 0.4687], ["N", 0.0, 0.8333, 0.4687], ["N", 1.0, 0.3333, 0.4687], ["Ga", 0.1667, 0.6667, 0.4274], ["Ga", 0.3333, 1.0, 0.4274], ["Ga", 0.1667, 0.1667, 0.4274], ["Ga", 0.3333, 0.5, 0.4274], ["Ga", 0.5, 0.8333, 0.4274], ["Ga", 0.5, 0.3333, 0.4274], ["Ga", 0.6667, 0.6667, 0.4274], ["Ga", 0.8333, 1.0, 0.4274], ["Ga", 0.6667, 0.1667, 0.4274], ["Ga", 0.8333, 0.5, 0.4274], ["Ga", 0.0, 0.8333, 0.4274], ["Ga", 1.0, 0.3333, 0.4274], ["N", 0.0, 0.5, 0.4139], ["N", 0.1667, 0.8333, 0.4139], ["N", 0.0, 0.0, 0.4139], ["N", 0.1667, 0.3333, 0.4139], ["N", 0.3333, 0.6667, 0.4139], ["N", 0.3333, 0.1667, 0.4139], ["N", 0.5, 0.5, 0.4139], ["N", 0.6667, 0.8333, 0.4139], ["N", 0.5, 0.0, 0.4139], ["N", 0.6667, 0.3333, 0.4139], ["N", 0.8333, 0.6667, 0.4139], ["N", 0.8333, 0.1667, 0.4139], ["Ga", 0.0, 0.5, 0.3727], ["Ga", 0.1667, 0.8333, 0.3727], ["Ga", 0.0, 0.0, 0.3727], ["Ga", 0.1667, 0.3333, 0.3727], ["Ga", 0.3333, 0.6667, 0.3727], ["Ga", 0.3333, 0.1667, 0.3727], ["Ga", 0.5, 0.5, 0.3727], ["Ga", 0.6667, 0.8333, 0.3727], ["Ga", 0.5, 0.0, 0.3727], ["Ga", 0.6667, 0.3333, 0.3727], ["Ga", 0.8333, 0.6667, 0.3727], ["Ga", 0.8333, 0.1667, 0.3727], ["N", 0.1667, 0.6667, 0.3592], ["N", 0.3333, 1.0, 0.3592], ["N", 0.1667, 0.1667, 0.3592], ["N", 0.3333, 0.5, 0.3592], ["N", 0.5, 0.8333, 0.3592], ["N", 0.5, 0.3333, 0.3592], ["N", 0.6667, 0.6667, 0.3592], ["N", 0.8333, 1.0, 0.3592], ["N", 0.6667, 0.1667, 0.3592], ["N", 0.8333, 0.5, 0.3592], ["N", 0.0, 0.8333, 0.3592], ["N", 1.0, 0.3333, 0.3592], ["H", 0.3333, 1.0, 0.3376], ["H", 0.1667, 0.1667, 0.3376], ["H", 0.3333, 0.5, 0.3376], ["H", 0.5, 0.8333, 0.3376], ["H", 0.6667, 0.6667, 0.3376], ["H", 0.6667, 0.1667, 0.3376], ["H", 0.8333, 0.5, 0.3376], ["H", 0.0, 0.8333, 0.3376], ["H", 1.0, 0.3333, 0.3376], ["Ga", 0.0002, 0.5046, 0.0015], ["Ga", 0.1658, 0.833, 0.001], ["Ga", 0.011, 0.0037, 0.0024], ["Ga", 0.1682, 0.3439, 0.9991], ["Ga", 0.3325, 0.6715, 0.9974], ["Ga", 0.3319, 0.1715, 0.9997], ["Ga", 0.4999, 0.5009, 0.0021], ["Ga", 0.6682, 0.8351, 0.002], ["Ga", 0.4989, 0.0023, 0.9985], ["Ga", 0.6661, 0.3319, 0.9998], ["Ga", 0.8326, 0.6682, 0.0008], ["Ga", 0.8359, 0.1694, 1.0], ["N", 0.1684, 0.6677, 0.0142], ["N", 0.3323, 0.0053, 0.0132], ["N", 0.1684, 0.1765, 0.0139], ["N", 0.3352, 0.5073, 0.0134], ["N", 0.5, 0.8348, 0.0125], ["N", 0.5002, 0.333, 0.0134], ["N", 0.6667, 0.6678, 0.0144], ["N", 0.8389, 0.0017, 0.0134], ["N", 0.6673, 0.1657, 0.0129], ["N", 0.8317, 0.5011, 0.0139], ["N", 0.9988, 0.8326, 0.0143], ["N", 0.0001, 0.3369, 0.0134], ["Ga", 0.1676, 0.6667, 0.0549], ["Ga", 0.3336, 0.0011, 0.0544], ["Ga", 0.1676, 0.1688, 0.055], ["Ga", 0.3331, 0.5016, 0.0545], ["Ga", 0.4989, 0.833, 0.0542], ["Ga", 0.5, 0.3327, 0.0548], ["Ga", 0.6669, 0.6668, 0.0553], ["Ga", 0.8343, 0.0005, 0.0549], ["Ga", 0.6665, 0.1661, 0.0543], ["Ga", 0.8331, 0.4999, 0.0549], ["Ga", 0.9999, 0.8327, 0.0553], ["Ga", 0.0004, 0.3337, 0.0546], ["N", 0.0, 0.5, 0.0683], ["N", 0.1667, 0.8333, 0.0683], ["N", 0.0, 0.0, 0.0683], ["N", 0.1667, 0.3333, 0.0683], ["N", 0.3333, 0.6667, 0.0683], ["N", 0.3333, 0.1667, 0.0683], ["N", 0.5, 0.5, 0.0683], ["N", 0.6667, 0.8333, 0.0683], ["N", 0.5, 0.0, 0.0683], ["N", 0.6667, 0.3333, 0.0683], ["N", 0.8333, 0.6667, 0.0683], ["N", 0.8333, 0.1667, 0.0683], ["Ga", 0.0, 0.5, 0.1096], ["Ga", 0.1667, 0.8333, 0.1096], ["Ga", 0.0, 0.0, 0.1096], ["Ga", 0.1667, 0.3333, 0.1096], ["Ga", 0.3333, 0.6667, 0.1096], ["Ga", 0.3333, 0.1667, 0.1096], ["Ga", 0.5, 0.5, 0.1096], ["Ga", 0.6667, 0.8333, 0.1096], ["Ga", 0.5, 0.0, 0.1096], ["Ga", 0.6667, 0.3333, 0.1096], ["Ga", 0.8333, 0.6667, 0.1096], ["Ga", 0.8333, 0.1667, 0.1096], ["N", 0.1667, 0.6667, 0.1231], ["N", 0.3333, 1.0, 0.1231], ["N", 0.1667, 0.1667, 0.1231], ["N", 0.3333, 0.5, 0.1231], ["N", 0.5, 0.8333, 0.1231], ["N", 0.5, 0.3333, 0.1231], ["N", 0.6667, 0.6667, 0.1231], ["N", 0.8333, 1.0, 0.1231], ["N", 0.6667, 0.1667, 0.1231], ["N", 0.8333, 0.5, 0.1231], ["N", 0.0, 0.8333, 0.1231], ["N", 1.0, 0.3333, 0.1231], ["Ga", 0.1667, 0.6667, 0.1643], ["Ga", 0.3333, 1.0, 0.1643], ["Ga", 0.1667, 0.1667, 0.1643], ["Ga", 0.3333, 0.5, 0.1643], ["Ga", 0.5, 0.8333, 0.1643], ["Ga", 0.5, 0.3333, 0.1643], ["Ga", 0.6667, 0.6667, 0.1643], ["Ga", 0.8333, 1.0, 0.1643], ["Ga", 0.6667, 0.1667, 0.1643], ["Ga", 0.8333, 0.5, 0.1643], ["Ga", 0.0, 0.8333, 0.1643], ["Ga", 1.0, 0.3333, 0.1643], ["N", 0.0, 0.5, 0.1778], ["N", 0.1667, 0.8333, 0.1778], ["N", 0.0, 0.0, 0.1778], ["N", 0.1667, 0.3333, 0.1778], ["N", 0.3333, 0.6667, 0.1778], ["N", 0.3333, 0.1667, 0.1778], ["N", 0.5, 0.5, 0.1778], ["N", 0.6667, 0.8333, 0.1778], ["N", 0.5, 0.0, 0.1778], ["N", 0.6667, 0.3333, 0.1778], ["N", 0.8333, 0.6667, 0.1778], ["N", 0.8333, 0.1667, 0.1778], ["Ga", 0.0, 0.5, 0.2191], ["Ga", 0.1667, 0.8333, 0.2191], ["Ga", 0.0, 0.0, 0.2191], ["Ga", 0.1667, 0.3333, 0.2191], ["Ga", 0.3333, 0.6667, 0.2191], ["Ga", 0.3333, 0.1667, 0.2191], ["Ga", 0.5, 0.5, 0.2191], ["Ga", 0.6667, 0.8333, 0.2191], ["Ga", 0.5, 0.0, 0.2191], ["Ga", 0.6667, 0.3333, 0.2191], ["Ga", 0.8333, 0.6667, 0.2191], ["Ga", 0.8333, 0.1667, 0.2191], ["N", 0.1667, 0.6667, 0.2326], ["N", 0.3333, 1.0, 0.2326], ["N", 0.1667, 0.1667, 0.2326], ["N", 0.3333, 0.5, 0.2326], ["N", 0.5, 0.8333, 0.2326], ["N", 0.5, 0.3333, 0.2326], ["N", 0.6667, 0.6667, 0.2326], ["N", 0.8333, 1.0, 0.2326], ["N", 0.6667, 0.1667, 0.2326], ["N", 0.8333, 0.5, 0.2326], ["N", 0.0, 0.8333, 0.2326], ["N", 1.0, 0.3333, 0.2326], ["H", 0.3333, 1.0, 0.2541], ["H", 0.1667, 0.1667, 0.2541], ["H", 0.3333, 0.5, 0.2541], ["H", 0.5, 0.8333, 0.2541], ["H", 0.6667, 0.6667, 0.2541], ["H", 0.6667, 0.1667, 0.2541], ["H", 0.8333, 0.5, 0.2541], ["H", 0.0, 0.8333, 0.2541], ["H", 1.0, 0.3333, 0.2541], ["O", 0.8831, 0.0708, 0.9051], ["O", 0.7663, 0.8346, 0.9103], ["O", 0.4997, 0.5137, 0.6277], ["O", 0.6756, 0.4891, 0.6796], ["Hf", 0.2403, 0.2613, 0.8238], ["O", 0.1779, 0.1743, 0.8654], ["Hf", 0.0818, 0.2413, 0.7224], ["Hf", 0.6543, 0.6273, 0.6563], ["O", 0.2171, 0.6252, 0.7824], ["O", 0.7507, 0.2659, 0.8378], ["O", 0.4735, 0.9844, 0.9609], ["O", 0.642, 0.821, 0.6317], ["O", 0.4371, 0.3496, 0.8457], ["O", 0.0354, 0.1968, 0.8165], ["Hf", 0.8442, 0.4822, 0.7005], ["O", 0.9184, 0.4412, 0.9096], ["Hf", 0.9854, 0.8325, 0.6575], ["Hf", 0.6897, 0.1266, 0.7123], ["O", 0.3004, 0.9955, 0.7477], ["O", 0.4982, 0.6602, 0.6737], ["O", 0.184, 0.9081, 0.8691], ["O", 0.8716, 0.3247, 0.6863], ["O", 0.5202, 0.0147, 0.7343], ["Hf", 0.3097, 0.8736, 0.9379], ["Hf", 0.3341, 0.3775, 0.9354], ["O", 0.9347, 0.3519, 0.7791], ["O", 0.1914, 0.3978, 0.9608], ["Hf", 0.5448, 0.483, 0.8804], ["B", 0.1714, 0.7061, 0.7988], ["Hf", 0.4792, 0.3316, 0.7063], ["O", 0.3291, 0.7726, 0.6792], ["O", 0.2612, 0.226, 0.7198], ["O", 0.8506, 0.1747, 0.6298], ["Hf", 0.211, 0.1541, 0.6629], ["O", 0.332, 0.15, 0.6293], ["O", 0.0426, 0.0062, 0.9614], ["Hf", 0.2659, 0.6284, 0.7151], ["O", 0.7001, 0.4414, 0.8631], ["O", 0.0234, 0.4864, 0.6307], ["B", 0.5678, 0.6482, 0.7377], ["Hf", 0.2944, 0.0886, 0.8868], ["O", 0.8599, 0.1529, 0.9621], ["O", 0.312, 0.42, 0.797], ["O", 0.4358, 0.6497, 0.7389], ["O", 0.0369, 0.5771, 0.8546], ["O", 0.5911, 0.6271, 0.769], ["O", 0.5939, 0.0665, 0.6744], ["O", 0.8694, 0.1604, 0.7344], ["B", 0.8129, 0.9389, 0.8904], ["O", 0.3082, 0.6831, 0.9579], ["O", 0.7052, 0.5439, 0.9127], ["O", 0.133, 0.8065, 0.6307], ["O", 0.2281, 0.0132, 0.927], ["Hf", 0.3991, 0.6099, 0.7843], ["O", 0.6884, 0.9293, 0.6925], ["B", 0.5108, 0.045, 0.8762], ["O", 0.0458, 0.684, 0.7883], ["Hf", 0.9868, 0.3087, 0.6549], ["Hf", 0.8782, 0.4155, 0.8682], ["O", 0.2963, 0.1968, 0.9614], ["O", 0.3218, 0.6619, 0.6293], ["O", 0.052, 0.5733, 0.7198], ["Hf", 0.0727, 0.2317, 0.8903], ["O", 0.8184, 0.6918, 0.6297], ["O", 0.0763, 0.14, 0.7596], ["O", 0.5545, 0.5229, 0.7244], ["Hf", 0.157, 0.6655, 0.6537], ["O", 0.8135, 0.9459, 0.8626], ["O", 0.8083, 0.6484, 0.9614], ["O", 0.469, 0.1249, 0.8597], ["O", 0.5369, 0.6285, 0.8583], ["O", 0.4993, 0.5021, 0.9629], ["O", 0.7574, 0.0525, 0.803], ["O", 0.4744, 0.2932, 0.751], ["O", 0.0577, 0.2025, 0.6799], ["O", 0.201, 0.7014, 0.9092], ["O", 0.6455, 0.3088, 0.6295], ["O", 0.1783, 0.5034, 0.6755], ["O", 0.1665, 0.4332, 0.7344], ["Hf", 0.273, 0.1454, 0.7591], ["O", 0.1556, 0.8181, 0.9634], ["Hf", 0.2161, 0.7478, 0.8631], ["O", 0.6545, 0.2945, 0.7122], ["O", 0.9801, 0.65, 0.6733], ["Hf", 0.5868, 0.3011, 0.8338], ["B", 0.4662, 0.6906, 0.8473], ["O", 0.4085, 0.3035, 0.9028], ["Hf", 0.6409, 0.4756, 0.7624], ["O", 0.1446, 0.1707, 0.9243], ["B", 0.7259, 0.8335, 0.7013], ["Hf", 0.9255, 0.172, 0.7812], ["Hf", 0.1466, 0.5363, 0.9349], ["Hf", 0.3342, 0.4994, 0.6516], ["O", 0.9924, 0.5109, 0.9619], ["O", 0.1932, 0.4182, 0.907], ["O", 0.649, 0.4026, 0.7985], ["O", 0.289, 0.149, 0.8011], ["Hf", 0.65, 0.6585, 0.9377], ["O", 0.4769, 0.715, 0.8183], ["O", 0.9454, 0.269, 0.8661], ["O", 0.1726, 0.3284, 0.6307], ["O", 0.8245, 0.5197, 0.7439], ["O", 0.4231, 0.9914, 0.8991], ["O", 0.689, 0.7712, 0.7267], ["Hf", 0.8693, 0.002, 0.9455], ["B", 0.3777, 0.9364, 0.739], ["Hf", 0.8162, 0.4875, 0.9404], ["O", 0.4766, 0.5608, 0.9137], ["O", 0.6183, 0.0286, 0.8687], ["Hf", 0.786, 0.0975, 0.8432], ["O", 0.0374, 0.005, 0.6325], ["O", 0.397, 0.1602, 0.6807], ["Hf", 0.5043, 0.1459, 0.6485], ["O", 0.6783, 0.3354, 0.9612], ["O", 0.4744, 0.9682, 0.6285], ["O", 0.119, 0.974, 0.6825], ["O", 0.3821, 0.7209, 0.863], ["O", 0.241, 0.7815, 0.821], ["B", 0.1802, 0.0904, 0.9443], ["O", 0.8012, 0.7974, 0.6812], ["Hf", 0.012, 0.5335, 0.7615], ["O", 0.6996, 0.836, 0.9626], ["O", 0.3601, 0.3663, 0.6751], ["O", 0.3066, 0.7969, 0.7354], ["Hf", 0.5313, 0.8627, 0.6603]]}, "structure_after_r2scan": {"lattice_angstrom": [[9.567, 5.524, 0.0], [-9.567, 5.524, 0.0], [0.0, 0.0, 47.413]], "sites_fractional": [["Ga", 0.0023, 0.498, 0.5921], ["Ga", 0.1657, 0.8346, 0.5916], ["Ga", 0.005, 0.003, 0.594], ["Ga", 0.1673, 0.332, 0.5911], ["Ga", 0.3346, 0.6685, 0.5903], ["Ga", 0.3338, 0.1665, 0.5906], ["Ga", 0.5029, 0.5013, 0.5892], ["Ga", 0.6673, 0.8332, 0.5931], ["Ga", 0.4985, 0.9944, 0.5898], ["Ga", 0.6677, 0.3324, 0.5919], ["Ga", 0.8341, 0.6705, 0.5914], ["Ga", 0.8341, 0.1651, 0.5924], ["N", 0.1662, 0.6674, 0.5782], ["N", 0.3325, 0.9984, 0.5778], ["N", 0.1676, 0.167, 0.5781], ["N", 0.333, 0.4998, 0.5779], ["N", 0.5021, 0.8313, 0.5773], ["N", 0.5014, 0.3334, 0.5776], ["N", 0.6688, 0.6693, 0.5775], ["N", 0.8363, 0.9987, 0.5796], ["N", 0.6673, 0.1643, 0.5782], ["N", 0.8359, 0.5017, 0.5796], ["N", 0.0011, 0.836, 0.5784], ["N", 0.0012, 0.3327, 0.578], ["Ga", 0.1663, 0.6669, 0.5371], ["Ga", 0.3329, 0.9995, 0.5368], ["Ga", 0.1661, 0.1663, 0.5371], ["Ga", 0.3328, 0.4997, 0.5367], ["Ga", 0.5009, 0.8331, 0.5366], ["Ga", 0.5003, 0.3331, 0.5367], ["Ga", 0.6674, 0.668, 0.5368], ["Ga", 0.834, 0.9996, 0.538], ["Ga", 0.6673, 0.1665, 0.5372], ["Ga", 0.8338, 0.5005, 0.5376], ["Ga", 0.0002, 0.8343, 0.5373], ["Ga", 0.0, 0.3331, 0.5371], ["N", 0.0, 0.5, 0.5235], ["N", 0.1667, 0.8333, 0.5235], ["N", 0.0, 0.0, 0.5235], ["N", 0.1667, 0.3333, 0.5235], ["N", 0.3333, 0.6667, 0.5235], ["N", 0.3333, 0.1667, 0.5235], ["N", 0.5, 0.5, 0.5235], ["N", 0.6667, 0.8333, 0.5235], ["N", 0.5, 0.0, 0.5235], ["N", 0.6667, 0.3333, 0.5235], ["N", 0.8333, 0.6667, 0.5235], ["N", 0.8333, 0.1667, 0.5235], ["Ga", 0.0, 0.5, 0.4822], ["Ga", 0.1667, 0.8333, 0.4822], ["Ga", 0.0, 0.0, 0.4822], ["Ga", 0.1667, 0.3333, 0.4822], ["Ga", 0.3333, 0.6667, 0.4822], ["Ga", 0.3333, 0.1667, 0.4822], ["Ga", 0.5, 0.5, 0.4822], ["Ga", 0.6667, 0.8333, 0.4822], ["Ga", 0.5, 0.0, 0.4822], ["Ga", 0.6667, 0.3333, 0.4822], ["Ga", 0.8333, 0.6667, 0.4822], ["Ga", 0.8333, 0.1667, 0.4822], ["N", 0.1667, 0.6667, 0.4687], ["N", 0.3333, 1.0, 0.4687], ["N", 0.1667, 0.1667, 0.4687], ["N", 0.3333, 0.5, 0.4687], ["N", 0.5, 0.8333, 0.4687], ["N", 0.5, 0.3333, 0.4687], ["N", 0.6667, 0.6667, 0.4687], ["N", 0.8333, 1.0, 0.4687], ["N", 0.6667, 0.1667, 0.4687], ["N", 0.8333, 0.5, 0.4687], ["N", 0.0, 0.8333, 0.4687], ["N", 1.0, 0.3333, 0.4687], ["Ga", 0.1667, 0.6667, 0.4274], ["Ga", 0.3333, 1.0, 0.4274], ["Ga", 0.1667, 0.1667, 0.4274], ["Ga", 0.3333, 0.5, 0.4274], ["Ga", 0.5, 0.8333, 0.4274], ["Ga", 0.5, 0.3333, 0.4274], ["Ga", 0.6667, 0.6667, 0.4274], ["Ga", 0.8333, 1.0, 0.4274], ["Ga", 0.6667, 0.1667, 0.4274], ["Ga", 0.8333, 0.5, 0.4274], ["Ga", 0.0, 0.8333, 0.4274], ["Ga", 1.0, 0.3333, 0.4274], ["N", 0.0, 0.5, 0.4139], ["N", 0.1667, 0.8333, 0.4139], ["N", 0.0, 0.0, 0.4139], ["N", 0.1667, 0.3333, 0.4139], ["N", 0.3333, 0.6667, 0.4139], ["N", 0.3333, 0.1667, 0.4139], ["N", 0.5, 0.5, 0.4139], ["N", 0.6667, 0.8333, 0.4139], ["N", 0.5, 0.0, 0.4139], ["N", 0.6667, 0.3333, 0.4139], ["N", 0.8333, 0.6667, 0.4139], ["N", 0.8333, 0.1667, 0.4139], ["Ga", 0.0, 0.5, 0.3727], ["Ga", 0.1667, 0.8333, 0.3727], ["Ga", 0.0, 0.0, 0.3727], ["Ga", 0.1667, 0.3333, 0.3727], ["Ga", 0.3333, 0.6667, 0.3727], ["Ga", 0.3333, 0.1667, 0.3727], ["Ga", 0.5, 0.5, 0.3727], ["Ga", 0.6667, 0.8333, 0.3727], ["Ga", 0.5, 0.0, 0.3727], ["Ga", 0.6667, 0.3333, 0.3727], ["Ga", 0.8333, 0.6667, 0.3727], ["Ga", 0.8333, 0.1667, 0.3727], ["N", 0.1667, 0.6667, 0.3592], ["N", 0.3333, 1.0, 0.3592], ["N", 0.1667, 0.1667, 0.3592], ["N", 0.3333, 0.5, 0.3592], ["N", 0.5, 0.8333, 0.3592], ["N", 0.5, 0.3333, 0.3592], ["N", 0.6667, 0.6667, 0.3592], ["N", 0.8333, 1.0, 0.3592], ["N", 0.6667, 0.1667, 0.3592], ["N", 0.8333, 0.5, 0.3592], ["N", 0.0, 0.8333, 0.3592], ["N", 1.0, 0.3333, 0.3592], ["H", 0.3333, 1.0, 0.3376], ["H", 0.1667, 0.1667, 0.3376], ["H", 0.3333, 0.5, 0.3376], ["H", 0.5, 0.8333, 0.3376], ["H", 0.6667, 0.6667, 0.3376], ["H", 0.6667, 0.1667, 0.3376], ["H", 0.8333, 0.5, 0.3376], ["H", 0.0, 0.8333, 0.3376], ["H", 1.0, 0.3333, 0.3376], ["Ga", 0.9988, 0.5027, 0.0012], ["Ga", 0.1644, 0.831, 0.0009], ["Ga", 0.009, 0.0015, 0.0023], ["Ga", 0.1666, 0.3414, 0.9991], ["Ga", 0.3303, 0.6686, 0.9974], ["Ga", 0.3298, 0.1695, 0.9994], ["Ga", 0.4982, 0.4989, 0.002], ["Ga", 0.6674, 0.8332, 0.0019], ["Ga", 0.4967, 0.9994, 0.9983], ["Ga", 0.6646, 0.3296, 0.9997], ["Ga", 0.831, 0.6655, 0.0005], ["Ga", 0.8344, 0.1666, 1.0], ["N", 0.167, 0.6656, 0.0142], ["N", 0.3309, 0.0037, 0.0132], ["N", 0.167, 0.1744, 0.0139], ["N", 0.3336, 0.5051, 0.0135], ["N", 0.4987, 0.8325, 0.0125], ["N", 0.4986, 0.3309, 0.0133], ["N", 0.6656, 0.6655, 0.0144], ["N", 0.8376, 0.9997, 0.0138], ["N", 0.6658, 0.1632, 0.0128], ["N", 0.8305, 0.4989, 0.0139], ["N", 0.9973, 0.8306, 0.0142], ["N", 0.9985, 0.335, 0.0133], ["Ga", 0.1673, 0.6664, 0.0548], ["Ga", 0.3334, 0.001, 0.0543], ["Ga", 0.1674, 0.1686, 0.0549], ["Ga", 0.3329, 0.5014, 0.0544], ["Ga", 0.4987, 0.8327, 0.054], ["Ga", 0.4998, 0.3324, 0.0546], ["Ga", 0.6668, 0.6665, 0.0552], ["Ga", 0.8341, 0.0002, 0.0549], ["Ga", 0.6662, 0.1658, 0.0542], ["Ga", 0.833, 0.4998, 0.0548], ["Ga", 0.9995, 0.8324, 0.0551], ["Ga", 0.0001, 0.3335, 0.0545], ["N", 0.0, 0.5, 0.0683], ["N", 0.1667, 0.8333, 0.0683], ["N", 0.0, 0.0, 0.0683], ["N", 0.1667, 0.3333, 0.0683], ["N", 0.3333, 0.6667, 0.0683], ["N", 0.3333, 0.1667, 0.0683], ["N", 0.5, 0.5, 0.0683], ["N", 0.6667, 0.8333, 0.0683], ["N", 0.5, 0.0, 0.0683], ["N", 0.6667, 0.3333, 0.0683], ["N", 0.8333, 0.6667, 0.0683], ["N", 0.8333, 0.1667, 0.0683], ["Ga", 0.0, 0.5, 0.1096], ["Ga", 0.1667, 0.8333, 0.1096], ["Ga", 0.0, 0.0, 0.1096], ["Ga", 0.1667, 0.3333, 0.1096], ["Ga", 0.3333, 0.6667, 0.1096], ["Ga", 0.3333, 0.1667, 0.1096], ["Ga", 0.5, 0.5, 0.1096], ["Ga", 0.6667, 0.8333, 0.1096], ["Ga", 0.5, 0.0, 0.1096], ["Ga", 0.6667, 0.3333, 0.1096], ["Ga", 0.8333, 0.6667, 0.1096], ["Ga", 0.8333, 0.1667, 0.1096], ["N", 0.1667, 0.6667, 0.1231], ["N", 0.3333, 1.0, 0.1231], ["N", 0.1667, 0.1667, 0.1231], ["N", 0.3333, 0.5, 0.1231], ["N", 0.5, 0.8333, 0.1231], ["N", 0.5, 0.3333, 0.1231], ["N", 0.6667, 0.6667, 0.1231], ["N", 0.8333, 1.0, 0.1231], ["N", 0.6667, 0.1667, 0.1231], ["N", 0.8333, 0.5, 0.1231], ["N", 0.0, 0.8333, 0.1231], ["N", 1.0, 0.3333, 0.1231], ["Ga", 0.1667, 0.6667, 0.1643], ["Ga", 0.3333, 1.0, 0.1643], ["Ga", 0.1667, 0.1667, 0.1643], ["Ga", 0.3333, 0.5, 0.1643], ["Ga", 0.5, 0.8333, 0.1643], ["Ga", 0.5, 0.3333, 0.1643], ["Ga", 0.6667, 0.6667, 0.1643], ["Ga", 0.8333, 1.0, 0.1643], ["Ga", 0.6667, 0.1667, 0.1643], ["Ga", 0.8333, 0.5, 0.1643], ["Ga", 0.0, 0.8333, 0.1643], ["Ga", 1.0, 0.3333, 0.1643], ["N", 0.0, 0.5, 0.1778], ["N", 0.1667, 0.8333, 0.1778], ["N", 0.0, 0.0, 0.1778], ["N", 0.1667, 0.3333, 0.1778], ["N", 0.3333, 0.6667, 0.1778], ["N", 0.3333, 0.1667, 0.1778], ["N", 0.5, 0.5, 0.1778], ["N", 0.6667, 0.8333, 0.1778], ["N", 0.5, 0.0, 0.1778], ["N", 0.6667, 0.3333, 0.1778], ["N", 0.8333, 0.6667, 0.1778], ["N", 0.8333, 0.1667, 0.1778], ["Ga", 0.0, 0.5, 0.2191], ["Ga", 0.1667, 0.8333, 0.2191], ["Ga", 0.0, 0.0, 0.2191], ["Ga", 0.1667, 0.3333, 0.2191], ["Ga", 0.3333, 0.6667, 0.2191], ["Ga", 0.3333, 0.1667, 0.2191], ["Ga", 0.5, 0.5, 0.2191], ["Ga", 0.6667, 0.8333, 0.2191], ["Ga", 0.5, 0.0, 0.2191], ["Ga", 0.6667, 0.3333, 0.2191], ["Ga", 0.8333, 0.6667, 0.2191], ["Ga", 0.8333, 0.1667, 0.2191], ["N", 0.1667, 0.6667, 0.2326], ["N", 0.3333, 1.0, 0.2326], ["N", 0.1667, 0.1667, 0.2326], ["N", 0.3333, 0.5, 0.2326], ["N", 0.5, 0.8333, 0.2326], ["N", 0.5, 0.3333, 0.2326], ["N", 0.6667, 0.6667, 0.2326], ["N", 0.8333, 1.0, 0.2326], ["N", 0.6667, 0.1667, 0.2326], ["N", 0.8333, 0.5, 0.2326], ["N", 0.0, 0.8333, 0.2326], ["N", 1.0, 0.3333, 0.2326], ["H", 0.3333, 1.0, 0.2541], ["H", 0.1667, 0.1667, 0.2541], ["H", 0.3333, 0.5, 0.2541], ["H", 0.5, 0.8333, 0.2541], ["H", 0.6667, 0.6667, 0.2541], ["H", 0.6667, 0.1667, 0.2541], ["H", 0.8333, 0.5, 0.2541], ["H", 0.0, 0.8333, 0.2541], ["H", 1.0, 0.3333, 0.2541], ["O", 0.8796, 0.0649, 0.9045], ["O", 0.7613, 0.8289, 0.9103], ["O", 0.5074, 0.5215, 0.6278], ["O", 0.6864, 0.4975, 0.6796], ["Hf", 0.2459, 0.261, 0.8231], ["O", 0.1752, 0.1701, 0.8648], ["Hf", 0.0921, 0.2502, 0.7233], ["Hf", 0.662, 0.6337, 0.6566], ["O", 0.2273, 0.6264, 0.7823], ["O", 0.7376, 0.2525, 0.8373], ["O", 0.4668, 0.977, 0.9609], ["O", 0.6475, 0.8278, 0.6317], ["O", 0.434, 0.3466, 0.8463], ["O", 0.0434, 0.1966, 0.8155], ["Hf", 0.8554, 0.49, 0.7007], ["O", 0.9072, 0.429, 0.909], ["Hf", 0.9928, 0.8412, 0.6579], ["Hf", 0.7024, 0.1344, 0.7116], ["O", 0.3158, 0.0073, 0.7469], ["O", 0.5057, 0.6675, 0.6739], ["O", 0.1749, 0.8983, 0.8701], ["O", 0.8851, 0.3321, 0.6871], ["O", 0.5375, 0.0277, 0.7349], ["Hf", 0.304, 0.868, 0.9375], ["Hf", 0.3303, 0.3721, 0.9351], ["O", 0.9368, 0.3431, 0.7797], ["O", 0.1863, 0.391, 0.9609], ["Hf", 0.5424, 0.4766, 0.8806], ["B", 0.1723, 0.6992, 0.7986], ["Hf", 0.4929, 0.3415, 0.7062], ["O", 0.3352, 0.7796, 0.6794], ["O", 0.2769, 0.2457, 0.7209], ["O", 0.8589, 0.1802, 0.6303], ["Hf", 0.2201, 0.1631, 0.6629], ["O", 0.339, 0.1556, 0.6293], ["O", 0.0395, 0.0022, 0.9618], ["Hf", 0.2762, 0.6394, 0.7152], ["O", 0.6926, 0.4291, 0.8633], ["O", 0.0311, 0.4912, 0.6311], ["B", 0.5777, 0.6535, 0.738], ["Hf", 0.2866, 0.0814, 0.8865], ["O", 0.8561, 0.144, 0.9623], ["O", 0.3214, 0.4216, 0.7966], ["O", 0.4397, 0.6438, 0.7386], ["O", 0.0321, 0.5658, 0.8551], ["O", 0.6026, 0.6348, 0.7692], ["O", 0.6009, 0.073, 0.6743], ["O", 0.8791, 0.1611, 0.7341], ["B", 0.8069, 0.9322, 0.8901], ["O", 0.3028, 0.6756, 0.958], ["O", 0.7009, 0.5377, 0.9128], ["O", 0.1401, 0.8128, 0.6309], ["O", 0.2247, 0.0089, 0.9272], ["Hf", 0.4089, 0.6125, 0.7845], ["O", 0.6959, 0.9363, 0.6923], ["B", 0.5007, 0.0358, 0.8758], ["O", 0.0449, 0.668, 0.7878], ["Hf", 0.9963, 0.3144, 0.6553], ["Hf", 0.8698, 0.4036, 0.8675], ["O", 0.2917, 0.1928, 0.9613], ["O", 0.3284, 0.6684, 0.6295], ["O", 0.065, 0.587, 0.7191], ["Hf", 0.0676, 0.2254, 0.8893], ["O", 0.8251, 0.6999, 0.63], ["O", 0.0884, 0.1441, 0.7594], ["O", 0.5727, 0.5321, 0.7246], ["Hf", 0.1625, 0.6715, 0.654], ["O", 0.8058, 0.9378, 0.8623], ["O", 0.8042, 0.641, 0.9615], ["O", 0.4598, 0.118, 0.8599], ["O", 0.5363, 0.6248, 0.8592], ["O", 0.495, 0.4979, 0.9631], ["O", 0.7597, 0.0431, 0.8025], ["O", 0.4902, 0.302, 0.7511], ["O", 0.0699, 0.2125, 0.6807], ["O", 0.194, 0.694, 0.9095], ["O", 0.652, 0.3138, 0.6299], ["O", 0.1868, 0.5101, 0.6758], ["O", 0.1608, 0.4406, 0.7367], ["Hf", 0.2882, 0.1562, 0.7588], ["O", 0.1515, 0.8132, 0.9635], ["Hf", 0.2085, 0.7386, 0.8629], ["O", 0.6645, 0.3006, 0.7109], ["O", 0.9879, 0.6586, 0.6733], ["Hf", 0.5784, 0.2934, 0.833], ["B", 0.4625, 0.6832, 0.848], ["O", 0.4033, 0.2972, 0.903], ["Hf", 0.6554, 0.4838, 0.7629], ["O", 0.1369, 0.1627, 0.9239], ["B", 0.733, 0.8406, 0.7014], ["Hf", 0.9285, 0.1638, 0.7809], ["Hf", 0.1417, 0.5295, 0.9347], ["Hf", 0.3424, 0.5071, 0.6519], ["O", 0.9875, 0.5053, 0.9617], ["O", 0.1854, 0.4097, 0.9069], ["O", 0.65, 0.4106, 0.7997], ["O", 0.3093, 0.1574, 0.8011], ["Hf", 0.6468, 0.6536, 0.9376], ["O", 0.4793, 0.7134, 0.8192], ["O", 0.9351, 0.2561, 0.8654], ["O", 0.1809, 0.3334, 0.6311], ["O", 0.8344, 0.5138, 0.7442], ["O", 0.4169, 0.9844, 0.8992], ["O", 0.6944, 0.7807, 0.727], ["Hf", 0.8685, 0.9976, 0.9446], ["B", 0.3948, 0.9488, 0.739], ["Hf", 0.8112, 0.48, 0.9399], ["O", 0.4727, 0.5546, 0.9139], ["O", 0.6041, 0.014, 0.8677], ["Hf", 0.773, 0.0855, 0.8426], ["O", 0.0437, 0.0113, 0.6326], ["O", 0.4037, 0.168, 0.681], ["Hf", 0.5097, 0.1513, 0.6488], ["O", 0.6742, 0.3297, 0.9612], ["O", 0.4781, 0.9731, 0.6288], ["O", 0.1265, 0.9834, 0.6827], ["O", 0.3707, 0.7047, 0.8633], ["O", 0.2359, 0.7757, 0.8212], ["B", 0.1759, 0.0854, 0.9442], ["O", 0.8082, 0.8037, 0.6817], ["Hf", 0.0247, 0.5227, 0.7605], ["O", 0.7013, 0.8321, 0.963], ["O", 0.3716, 0.3758, 0.675], ["O", 0.3273, 0.8086, 0.736], ["Hf", 0.5376, 0.8695, 0.6601]]}, "definitions": "The barrier for holes is the channel's valence edge less the insulator's, and that for electrons is the insulator's conduction edge less the channel's. By our own rule, the glass's valence edge passes over one filled level for every 20 anions, which in oxides usually puts it 0.2 to 0.7 eV under the highest, and with nitrogen can put it further. Its conduction edge passes over up to as many empty levels that are spread over fewer than ten atoms.", "run_times": ["r²SCAN and HSE06 on the channel's crystal (4 atoms): 11 s on 16 vCPUs (Intel Xeon).", "melt, quench and vibrations of the glass with PET-MAD, 6 runs (116 atoms): 1,076 to 4,463 s each on 4 vCPUs (AMD EPYC, Intel Xeon).", "r²SCAN relaxation of the glass in the DFT code, 6 runs (116 atoms): 196 to 1,174 s each on 16 vCPUs (AMD EPYC, Intel Xeon).", "levels of the glass in the DFT code, once with HSE06 and twice with dielectric-dependent PBE0, 6 runs (116 atoms): 834 to 1,668 s each on 16 vCPUs (Intel Xeon).", "melt and quench of the insulator on the channel with PET-MAD, 10 runs (293 atoms): 822 to 1,838 s each on 16 vCPUs (AMD EPYC, Intel Xeon).", "r²SCAN relaxation of the stack in the DFT code, 10 runs (383 atoms): 527 to 938 s each on 16 vCPUs (AMD EPYC, Intel Xeon)."]}